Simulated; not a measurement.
{"formula": "SrAs2S4", "space_group": "Cc", "property": "refractive index and optical absorption", "method": {"name": "r²SCAN+rVV10 by independent particles, moved to HSE06's gap, without excitons, local fields, phonons or spin–orbit coupling", "program": "dft", "known_error": "In our tests on 54 crystals with direct gaps over 1.2 eV, it missed the refractive index measured below the gap by 3% on average, while Abbe numbers were about a quarter too high, and absorption near the edge was often only half the measured."}, "notes": ["The onsets share the error of HSE06's gap. In our tests on 150 semiconductors to which it gave 1 to 4 eV, HSE06 missed the measured gap by 0.3 eV on average, and was up to about 1 eV too narrow in ionic ones.", "Coordinates of k are in the reciprocal axes of the conventional cell.", "The remaining notes are on the crystal's structure and ground state.", "The gap in r²SCAN+rVV10 is typically 20 to 30% too narrow, by our tests."], "values": {"refractive_index_at_long_wavelengths": 2.56, "electronic_permittivity": 6.57, "refractive_index_at_589_nm": 2.81, "refractive_index_at_589_nm_by_polarisation": {"along b": 2.7, "nearly perpendicular to the ab plane": 2.75, "at 6° from a": 2.96}, "birefringence_at_long_wavelengths": 0.168, "birefringence_at_589_nm": 0.258, "abbe_number": null, "onset_of_direct_absorption_at_1_per_μm_eV": 2.69, "onset_above_band_gap_eV": 0.2, "onset_of_direct_absorption_at_10_per_μm_eV": 2.94, "direct_absorption_at_589_nm_per_μm": 0, "efficiency_of_an_ideal_solar_cell_0.5_μm_thick_by_direct_absorption_percent": 8.6}, "structure": {"cell": {"a": 11.285, "b": 9.164, "c": 8.833, "beta": 128.68}, "sites": [["Sr", "4a", 0, 0.1229, 0], ["As", "4a", 0.0157, 0.4831, 0.2324], ["As", "4a", 0.2811, 0.2436, 0.8323], ["S", "4a", 0.1671, 0.4025, 0.1726], ["S", "4a", 0.2795, 0.0064, 0.9167], ["S", "4a", 0.4317, 0.3527, 0.1172], ["S", "4a", 0.472, 0.2421, 0.7958]], "relaxed_in": "r²SCAN+rVV10", "starting_structure": "a calculated one from the Alexandria database"}, "ground_state": {"method": "r²SCAN+rVV10", "program": "dft", "energy_above_hull_meV_per_atom": 85, "magnetic_order": "none"}, "notes_on_the_results": {"notes": ["Every transition is moved up by 0.56 eV, which makes the least direct gap 2.60 eV, as in HSE06. The band gap in HSE06 is 2.48 eV, and without phonons nothing is absorbed between the two.", "The transition across r²SCAN+rVV10's least direct gap, at a point near k = (0.53, 0.13, −0.33), is weak: its Kane energy 2|p|²/m is 0.11 eV, as a mean over polarisations. The first transition at that point whose mean Kane energy is 1 eV or more lies 1.17 eV higher.", "Some polarisation reaches 1 per μm at 2.60 eV, and at 2.85 eV all of them do, a spread of 0.24 eV. The first polarisation lies along b and the last nearly perpendicular to the bc plane, 90° apart.", "Up to 10 eV, the mean ε₂, smoothed by 0.1 eV, has peaks of 8.6 at 4.1 eV, 6.8 at 7.0 eV and 6.8 at 8.0 eV.", "The mean index rises by 0.2779 from 656 to 486 nm, for an Abbe number of 6.5, which doesn't count, since the crystal absorbs at or near those wavelengths.", "Sunlight (AM1.5G) offers 6.4 mA/cm² above the band gap of 2.48 eV, of which a film 500 nm thick on a mirror, with no reflection at its front, absorbs 4.3 by direct transitions. With only the radiative loss of a perfect absorber with that gap, a film's efficiency would be 8.6%.", "The remaining notes are on the crystal's structure and ground state.", "Another structure of this formula, one from the Materials Project in space group P1, lies 19 meV per atom below the crystal."]}, "run_times": {"this_property": ["HSE06 single point with band energies (14 atoms, 32 k-points, bands at 5 k-points): 33 s on 16 vCPUs (Intel Xeon).", "r²SCAN+rVV10 single point with independent-particle optics (14 atoms, 60 k-points, 139 bands, k·p interpolation between the k-points): 84 s on 4 vCPUs (AMD EPYC).", "r²SCAN+rVV10 single point with independent-particle optics (14 atoms, 60 k-points, 1 k-point for the optics, 35 empty bands): 91 s on 4 vCPUs (AMD EPYC).", "Together these used 20 vCPU-minutes."]}}